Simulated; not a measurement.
{"formula": "RbFeOsO6", "space_group": "P312", "property": "magnetic ground state among collinear orders", "method": {"name": "r²SCAN+U (U = 2.5 eV on Fe)", "program": "dft", "known_error": "On oxides and halides with a U in our tests, it told rightly whether a magnet has a net moment or is an antiferromagnet in 158 of 184, missed measured ordered moments by 0.3 μB on average, and gave an order to 10 of 11 that really have none. Its competing phases and elements may have used any of our builds. Put on one zero, their energies agreed within 0.13 meV per atom in nine of ten, but about one magnetic run in fifty ended in another state."}, "notes": ["The moments are spins alone, and a site's is that within a sphere whose radius is about 0.4 of its atom's shortest bond.", "The values with spin–orbit coupling rest on a further run, with no atom moved and the spins started along c. All the others leave it out.", "In our tests on oxides, the gap in r²SCAN with a U missed measured ones by 0.5 eV on average, and was about as often too wide as too narrow.", "The nearest spins form triangles, whose three spins can't all be opposed. So a non-collinear order, which this search leaves out, may be lower."], "caution": "Some of these results are doubtful; see the notes after them.", "values": {"magnetic_order": "antiferromagnetic", "kind_of_order_is_decided_in_this_method": true, "net_moment_μB_per_formula_unit": 0.0, "site_moments_μB": {"Fe": [3.92, -3.92], "O": [0.08, -0.08]}, "with_spin_orbit": {"sizes_of_spin_moments_μB": {"Fe": 3.92}}, "without_it_on_the_same_k_points": {"sizes_of_spin_moments_μB": {"Fe": 3.92}}, "list_of_orders": [{"order": "the ground state's order (spins opposed in 2/3 of the Fe–Fe pairs at 5.23 Å and none at 6.15 Å)", "energy_meV_per_magnetic_atom": -6.5}, {"order": "spins opposed in 2/3 of the Fe–Fe pairs at 5.23 Å and all at 6.15 Å", "energy_meV_per_magnetic_atom": -6.4}, {"order": "parallel spins", "energy_meV_per_magnetic_atom": 0}, {"order": "spins opposed in none of the Fe–Fe pairs at 5.23 Å and all at 6.15 Å", "energy_meV_per_magnetic_atom": 0.0}]}, "structure": {"cell": {"a": 5.229, "c": 6.152}, "sites": [["Rb", "1a", 0, 0, 0], ["Fe", "1d", "1/3", "2/3", 0.5], ["Os", "1f", "2/3", "1/3", 0.5], ["O", "6l", 0.412, 0.022, 0.6752]], "relaxed_in": "r²SCAN+U (U = 2.5 eV on Fe)", "starting_structure": "a calculated one from the Alexandria database"}, "ground_state": {"method": "r²SCAN+U", "program": "dft", "energy_above_hull_meV_per_atom": 115}, "notes_on_the_results": {"notes": ["By their coarse meshes of k-points, the list's energies can be several meV off.", "Spins are opposed in 2/3 of the Fe–Fe pairs at 5.23 Å and in none at 6.15 Å. The spins form alternating (100) layers, 4.5 Å apart.", "This is the lowest state found from five collinear starts. The list's distances and energies, per Fe, are from rougher runs with fewer k-points, on the structure relaxed from parallel spins. With the full k-points, and relaxed only where that promised a gain, this state lies 6.4 meV per Fe below parallel spins. Relaxing this order promised next to no gain, so its structure is the one to which the parallel start relaxed. The list leaves out the state without moments, which lies at +2285."]}}